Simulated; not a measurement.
{"formula": "BaPd2Ge2", "space_group": "I4/mmm", "property": "plasma frequency and Fermi velocity", "method": {"name": "r²SCAN", "program": "The DFT code and BoltzTraP2 26.3.1", "known_error": "In our tests on 28 metals, its plasma frequencies missed the measured ones by 13% in the median and were mostly too high, most of all in the magnets Fe and FeSn, at 1.7 and 2.6 times the measured."}, "notes": ["BoltzTraP2 interpolated the bands from 444 irreducible k-points. The sums over the Fermi surface are at 300 K, without spin–orbit coupling. The plasma frequency is Drude's, unscreened. All electrons are taken to have one mean free path λ, which isn't calculated. Correlations that make electrons heavier are left out."], "caution": "The crystal's structure or ground state is in some doubt; see the notes after the results.", "values": {"plasma_frequency_eV": 4.83, "rms_fermi_velocity_1e5_m_per_s": 5.88, "resistivity_times_mean_free_path_1e-16_ohm_m2": 13.3, "lowest_plasma_frequency_eV": 3.85, "highest_plasma_frequency_eV": 5.25, "resistivity_times_mean_free_path_along_best_axis_1e-16_ohm_m2": 10.7, "resistivity_times_mean_free_path_along_worst_axis_1e-16_ohm_m2": 26.0}, "structure": {"cell": {"a": 4.447, "c": 11.267}, "sites": [["Ba", "2a", 0, 0, 0], ["Pd", "4d", 0, 0.5, 0.25], ["Ge", "4e", 0, 0, 0.3527]], "relaxed_in": "r²SCAN", "starting_structure": "a calculated one from the Open Quantum Materials Database"}, "ground_state": {"method": "r²SCAN", "program": "dft", "energy_above_hull_meV_per_atom": 29, "magnetic_order": "none"}, "notes_on_the_results": {"notes": ["The plasma frequency is 5.25 eV in the ab plane and 3.85 along c, with a root mean square of 4.83. On their own k-mesh, these sums have 0.57 states per eV and atom at the Fermi level.", "The resistivity times λ is 10.7 × 10⁻¹⁶ Ω m² in the ab plane and 26.0 along c, with a harmonic mean of 13.3.", "The remaining notes are on the crystal's structure and ground state.", "The crystal lies 29 meV per atom above another structure of this formula, one from Alexandria in space group Cmcm."]}, "run_times": {"this_property": ["r²SCAN single point with band energies, 4 runs (5 atoms, 400 k-points): from 8 s (bands at 87 k-points) to 15 s (bands at 320 k-points) on 4 vCPUs (AMD EPYC), summing to 49 s.", "r²SCAN single point with band energies (5 atoms, 400 k-points, bands at 444 k-points): 8 s on 16 vCPUs (Intel Xeon).", "BoltzTraP2, band interpolation and Boltzmann transport, 3 runs (5 atoms, 4 bands): from 8 s (444 irreducible k-points) to 14 s (87 irreducible k-points) on 4 vCPUs (AMD EPYC), summing to 34 s.", "Together these used 7.7 vCPU-minutes."]}}